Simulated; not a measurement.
{"series": "F at the O vacancy of amorphous SiO₂ in a stack of SiO₂ on the polar faces of 4H-SiC, by its depth at interface 1, the Si face, (0001), of 4H-SiC under SiO₂", "what_changes": "its depth, and with it the local bonds and strain, which differ from site to site", "about": "These values are gathered from the members' own records, and the series may have further members that aren't given here. A pair of members is compared in the methods that have both. The methods disagree on it if two put it in opposite orders, each by more than any stated margin, and it's otherwise too close to tell if one is within that margin. Signs are counted likewise. A percentage is null where the mean size is within the margin. Agreement between methods doesn't show that they're right.", "quantities": [{"quantity": "the binding energy against the free atoms or radicals, in eV, with the Fermi level at mid-gap in 4H-SiC", "methods_and_checks": ["Plane-wave PAW DFT, with waves that fade out about a cutoff of 510 eV and end at 561, the one k-point (¼, ¼, ¼) and 0.01 eV of Gaussian smearing. The meta-GGA r²SCAN and the screened hybrid HSE06 each relaxed all the atoms, at a fixed lattice. The learned potential PET-MAD proposed the forms. Each defect is in its lowest held charge, and a group such as OH is whole unless a note says otherwise. A layer's band edges are calculated apart, in the same functional on a k-mesh, and lined up by the potential at its inner atoms. They are the bulk material's, and lack a thin layer's confinement, though a monolayer's are those of the lone sheet. A crystal's have r²SCAN's shift from spin–orbit coupling, which nothing else has, and a glass's lie in the tails of its bands. Against 10 measured activation energies of H₂'s reaction with dangling bonds and of the H's loss, with zero-point terms, HSE06 was 0.35 eV off on average (16% of their size). That missed our marks, but beat predicting no change between like cases. The others' mean misses were: HISS 0.36 eV (17%), r²SCAN 0.39 eV (18%). At the Si and Ge of a channel, its barriers counted from H₂ in the gas were on average 0.33 eV too low (21%), and its energies to free an H atom 0.48 eV too high (18%). Some of the measured barriers count from H₂ dissolved in the oxide, which could move that first error by 0.1 eV (6%) either way. Those are all in Si, SiGe, SiC or SiO₂, and no other material's, passivant's or step's energy was checked. r²SCAN's anharmonic X–H stretches were on average 2.6% from 12 measured ones, some of them on free surfaces. That failed our check, as it did no better between like cases than predicting no change. Against 10 measured levels of dangling bonds at Si and SiC under SiO₂, HSE06 was 0.58 eV off on average (28% of the gap). That failed our check, as it did no better between like cases than predicting no change. On Si its +1/0 levels were on average 0.31 eV too low (28%), and its 0/−1 levels 0.13 eV too high (12%). On SiC those of a C adatom over a second-layer C, which may not be the measured centre, were 2.01 eV too high (62%). On the hollow site, which was tried afterwards, its +1/0 level was 0.43 eV too low (13%), and its 0/−1 level 0.92 eV too high (28%). Against 46 measured levels of main-group defects in bulk crystals, placed in the middle of such stacks' channels, HSE06 gave a value for 43, and was 0.13 eV off on average (7% of the gap). That missed our marks, but beat predicting no change between like cases. Against 24 measured levels of transition metals placed likewise, HSE06 was 0.18 eV off on average (13% of the gap). That passed our check. Against 9 measured levels in insulators, which are less surely assigned, HSE06 gave a value for 7, and was 0.54 eV off on average (8% of the insulator's calculated gap), mostly too low. That missed our marks, but beat predicting no change between like cases. Against 36 measured valence offsets at insulators, HSE06 was 0.73 eV off on average (36% of their size), mostly too low. That missed our marks, but beat predicting no change between like cases. HSE06's isotropic hyperfine couplings were a median of 22% from 9 measured ones. That missed our marks, but beat predicting no change between like cases. For SiO₂ on the polar faces of 4H-SiC, the HSE06 barrier for holes from 4H-SiC into amorphous SiO₂, at its (0001) face, is 0.64 eV (23%) under the median of 4 laboratories' measurements, which span 1.1 eV. For SiO₂ on the polar faces of 4H-SiC, the HSE06 barrier for electrons from the valence edge of 4H-SiC into amorphous SiO₂, at its (0001) face, is 0.72 eV (12%) under one laboratory's measurement."], "members": [{"member": "at a depth of 0.9 Å (O253, which was bonded to two Si)", "note": "At mid-gap HSE06 has the charge 0 when bare, and +1 with the passivant. In HSE06's charge −1 the passivant has left the defect's own atoms, and bonds to Si174.", "HSE06": 5.13, "HISS": 5.45, "r²SCAN": 5.17}, {"member": "at a depth of 2.6 Å (O278, which was bonded to two Si)", "note": "At mid-gap HSE06 has the charge 0 when bare, and +1 with the passivant. In HSE06's charge 0 the passivant has left the defect's own atoms, and bonds to Si175. In HSE06's charge −1 the passivant has left the defect's own atoms, and bonds to Si175. With the passivant: In r²SCAN charge 0 lies 1.06 eV lower, by its relaxation alone, once the defect has moved to a site nearby, which isn't counted here. With the passivant: In charge −1 the atoms ended in different forms in HSE06 and r²SCAN, so part of their difference is one of structure.", "HSE06": 4.92, "HISS": 5.23, "r²SCAN": 5.18}, {"member": "at a depth of 3.1 Å (O232, which was bonded to two Si)", "note": "At mid-gap HSE06 has the charge 0 when bare, and +1 with the passivant. With the passivant: In charge +1 the atoms ended in different forms in HSE06 and r²SCAN, so part of their difference is one of structure.", "HSE06": 5.37, "HISS": 5.69, "r²SCAN": 5.4}, {"member": "at a depth of 5.0 Å (O221, which was bonded to two Si)", "note": "At mid-gap HSE06 has the charge 0 when bare, and +1 with the passivant.", "HSE06": 5.28, "HISS": 5.66, "r²SCAN": 5.33}], "agreement": {"margin": 0.05, "all methods": {"on_each_member's_sign": {"agree": 4, "disagree": 0}, "on_each_pair's_order": {"agree": 4, "disagree": 0, "too_close_to_tell": 2}}, "HISS against HSE06": {"on_each_member's_sign": {"agree": 4, "disagree": 0}, "on_each_pair's_order": {"agree": 5, "disagree": 0, "too_close_to_tell": 1}, "mean_difference": 0.333, "mean_absolute_difference_as_percent_of_the_mean_size": 6.4, "mean_absolute_difference_in_changes_between_members_as_percent_of_their_mean_size": 14.0}, "r²SCAN against HSE06": {"on_each_member's_sign": {"agree": 4, "disagree": 0}, "on_each_pair's_order": {"agree": 5, "disagree": 0, "too_close_to_tell": 1}, "mean_difference": 0.095, "mean_absolute_difference_as_percent_of_the_mean_size": 1.8, "mean_absolute_difference_in_changes_between_members_as_percent_of_their_mean_size": 46.7}}}, {"quantity": "the energy that passivation takes up, in eV, with atoms exchanged with their elements and the Fermi level at mid-gap in 4H-SiC", "methods_and_checks": ["Plane-wave PAW DFT, with waves that fade out about a cutoff of 510 eV and end at 561, the one k-point (¼, ¼, ¼) and 0.01 eV of Gaussian smearing. The meta-GGA r²SCAN and the screened hybrid HSE06 each relaxed all the atoms, at a fixed lattice. The learned potential PET-MAD proposed the forms. Each defect is in its lowest held charge, and a group such as OH is whole unless a note says otherwise. A layer's band edges are calculated apart, in the same functional on a k-mesh, and lined up by the potential at its inner atoms. They are the bulk material's, and lack a thin layer's confinement, though a monolayer's are those of the lone sheet. A crystal's have r²SCAN's shift from spin–orbit coupling, which nothing else has, and a glass's lie in the tails of its bands. Against 10 measured activation energies of H₂'s reaction with dangling bonds and of the H's loss, with zero-point terms, HSE06 was 0.35 eV off on average (16% of their size). That missed our marks, but beat predicting no change between like cases. The others' mean misses were: HISS 0.36 eV (17%), r²SCAN 0.39 eV (18%). At the Si and Ge of a channel, its barriers counted from H₂ in the gas were on average 0.33 eV too low (21%), and its energies to free an H atom 0.48 eV too high (18%). Some of the measured barriers count from H₂ dissolved in the oxide, which could move that first error by 0.1 eV (6%) either way. Those are all in Si, SiGe, SiC or SiO₂, and no other material's, passivant's or step's energy was checked. r²SCAN's anharmonic X–H stretches were on average 2.6% from 12 measured ones, some of them on free surfaces. That failed our check, as it did no better between like cases than predicting no change. Against 10 measured levels of dangling bonds at Si and SiC under SiO₂, HSE06 was 0.58 eV off on average (28% of the gap). That failed our check, as it did no better between like cases than predicting no change. On Si its +1/0 levels were on average 0.31 eV too low (28%), and its 0/−1 levels 0.13 eV too high (12%). On SiC those of a C adatom over a second-layer C, which may not be the measured centre, were 2.01 eV too high (62%). On the hollow site, which was tried afterwards, its +1/0 level was 0.43 eV too low (13%), and its 0/−1 level 0.92 eV too high (28%). Against 46 measured levels of main-group defects in bulk crystals, placed in the middle of such stacks' channels, HSE06 gave a value for 43, and was 0.13 eV off on average (7% of the gap). That missed our marks, but beat predicting no change between like cases. Against 24 measured levels of transition metals placed likewise, HSE06 was 0.18 eV off on average (13% of the gap). That passed our check. Against 9 measured levels in insulators, which are less surely assigned, HSE06 gave a value for 7, and was 0.54 eV off on average (8% of the insulator's calculated gap), mostly too low. That missed our marks, but beat predicting no change between like cases. Against 36 measured valence offsets at insulators, HSE06 was 0.73 eV off on average (36% of their size), mostly too low. That missed our marks, but beat predicting no change between like cases. HSE06's isotropic hyperfine couplings were a median of 22% from 9 measured ones. That missed our marks, but beat predicting no change between like cases. For SiO₂ on the polar faces of 4H-SiC, the HSE06 barrier for holes from 4H-SiC into amorphous SiO₂, at its (0001) face, is 0.64 eV (23%) under the median of 4 laboratories' measurements, which span 1.1 eV. For SiO₂ on the polar faces of 4H-SiC, the HSE06 barrier for electrons from the valence edge of 4H-SiC into amorphous SiO₂, at its (0001) face, is 0.72 eV (12%) under one laboratory's measurement."], "members": [{"member": "at a depth of 0.9 Å (O253, which was bonded to two Si)", "note": "At mid-gap HSE06 has the charge 0 when bare, and +1 with the passivant. In HSE06's charge −1 the passivant has left the defect's own atoms, and bonds to Si174.", "HSE06": -4.35, "HISS": -4.8, "r²SCAN": -4.31}, {"member": "at a depth of 2.6 Å (O278, which was bonded to two Si)", "note": "At mid-gap HSE06 has the charge 0 when bare, and +1 with the passivant. In HSE06's charge 0 the passivant has left the defect's own atoms, and bonds to Si175. In HSE06's charge −1 the passivant has left the defect's own atoms, and bonds to Si175. With the passivant: In r²SCAN charge 0 lies 1.06 eV lower, by its relaxation alone, once the defect has moved to a site nearby, which isn't counted here. With the passivant: In charge −1 the atoms ended in different forms in HSE06 and r²SCAN, so part of their difference is one of structure.", "HSE06": -4.15, "HISS": -4.58, "r²SCAN": -4.32}, {"member": "at a depth of 3.1 Å (O232, which was bonded to two Si)", "note": "At mid-gap HSE06 has the charge 0 when bare, and +1 with the passivant. With the passivant: In charge +1 the atoms ended in different forms in HSE06 and r²SCAN, so part of their difference is one of structure.", "HSE06": -4.59, "HISS": -5.04, "r²SCAN": -4.55}, {"member": "at a depth of 5.0 Å (O221, which was bonded to two Si)", "note": "At mid-gap HSE06 has the charge 0 when bare, and +1 with the passivant.", "HSE06": -4.5, "HISS": -5.01, "r²SCAN": -4.47}], "agreement": {"margin": 0.05, "all methods": {"on_each_member's_sign": {"agree": 4, "disagree": 0}, "on_each_pair's_order": {"agree": 4, "disagree": 0, "too_close_to_tell": 2}}, "HISS against HSE06": {"on_each_member's_sign": {"agree": 4, "disagree": 0}, "on_each_pair's_order": {"agree": 5, "disagree": 0, "too_close_to_tell": 1}, "mean_difference": -0.46, "mean_absolute_difference_as_percent_of_the_mean_size": 10.5, "mean_absolute_difference_in_changes_between_members_as_percent_of_their_mean_size": 16.3}, "r²SCAN against HSE06": {"on_each_member's_sign": {"agree": 4, "disagree": 0}, "on_each_pair's_order": {"agree": 5, "disagree": 0, "too_close_to_tell": 1}, "mean_difference": -0.015, "mean_absolute_difference_as_percent_of_the_mean_size": 1.6, "mean_absolute_difference_in_changes_between_members_as_percent_of_their_mean_size": 43.5}}}, {"quantity": "the level +1/0 with the passivant, in eV over the valence edge of 4H-SiC", "methods_and_checks": ["Plane-wave PAW DFT, with waves that fade out about a cutoff of 510 eV and end at 561, the one k-point (¼, ¼, ¼) and 0.01 eV of Gaussian smearing. The meta-GGA r²SCAN and the screened hybrid HSE06 each relaxed all the atoms, at a fixed lattice. The learned potential PET-MAD proposed the forms. Each defect is in its lowest held charge, and a group such as OH is whole unless a note says otherwise. A layer's band edges are calculated apart, in the same functional on a k-mesh, and lined up by the potential at its inner atoms. They are the bulk material's, and lack a thin layer's confinement, though a monolayer's are those of the lone sheet. A crystal's have r²SCAN's shift from spin–orbit coupling, which nothing else has, and a glass's lie in the tails of its bands. Against 10 measured activation energies of H₂'s reaction with dangling bonds and of the H's loss, with zero-point terms, HSE06 was 0.35 eV off on average (16% of their size). That missed our marks, but beat predicting no change between like cases. The others' mean misses were: HISS 0.36 eV (17%), r²SCAN 0.39 eV (18%). At the Si and Ge of a channel, its barriers counted from H₂ in the gas were on average 0.33 eV too low (21%), and its energies to free an H atom 0.48 eV too high (18%). Some of the measured barriers count from H₂ dissolved in the oxide, which could move that first error by 0.1 eV (6%) either way. Those are all in Si, SiGe, SiC or SiO₂, and no other material's, passivant's or step's energy was checked. r²SCAN's anharmonic X–H stretches were on average 2.6% from 12 measured ones, some of them on free surfaces. That failed our check, as it did no better between like cases than predicting no change. Against 10 measured levels of dangling bonds at Si and SiC under SiO₂, HSE06 was 0.58 eV off on average (28% of the gap). That failed our check, as it did no better between like cases than predicting no change. On Si its +1/0 levels were on average 0.31 eV too low (28%), and its 0/−1 levels 0.13 eV too high (12%). On SiC those of a C adatom over a second-layer C, which may not be the measured centre, were 2.01 eV too high (62%). On the hollow site, which was tried afterwards, its +1/0 level was 0.43 eV too low (13%), and its 0/−1 level 0.92 eV too high (28%). Against 46 measured levels of main-group defects in bulk crystals, placed in the middle of such stacks' channels, HSE06 gave a value for 43, and was 0.13 eV off on average (7% of the gap). That missed our marks, but beat predicting no change between like cases. Against 24 measured levels of transition metals placed likewise, HSE06 was 0.18 eV off on average (13% of the gap). That passed our check. Against 9 measured levels in insulators, which are less surely assigned, HSE06 gave a value for 7, and was 0.54 eV off on average (8% of the insulator's calculated gap), mostly too low. That missed our marks, but beat predicting no change between like cases. Against 36 measured valence offsets at insulators, HSE06 was 0.73 eV off on average (36% of their size), mostly too low. That missed our marks, but beat predicting no change between like cases. HSE06's isotropic hyperfine couplings were a median of 22% from 9 measured ones. That missed our marks, but beat predicting no change between like cases. For SiO₂ on the polar faces of 4H-SiC, the HSE06 barrier for holes from 4H-SiC into amorphous SiO₂, at its (0001) face, is 0.64 eV (23%) under the median of 4 laboratories' measurements, which span 1.1 eV. For SiO₂ on the polar faces of 4H-SiC, the HSE06 barrier for electrons from the valence edge of 4H-SiC into amorphous SiO₂, at its (0001) face, is 0.72 eV (12%) under one laboratory's measurement."], "members": [{"member": "at a depth of 0.9 Å (O253, which was bonded to two Si)", "note": "In HSE06's charge −1 the passivant has left the defect's own atoms, and bonds to Si174.", "HSE06": 2.77, "HISS": 3.19, "TASK": 2.55, "r²SCAN": 2.33}, {"member": "at a depth of 2.6 Å (O278, which was bonded to two Si)", "note": "In HSE06's charge 0 the passivant has left the defect's own atoms, and bonds to Si175. In HSE06's charge −1 the passivant has left the defect's own atoms, and bonds to Si175. With the passivant: In r²SCAN charge 0 lies 1.06 eV lower, by its relaxation alone, once the defect has moved to a site nearby, which isn't counted here. With the passivant: In charge −1 the atoms ended in different forms in HSE06 and r²SCAN, so part of their difference is one of structure.", "HSE06": 1.72, "HISS": 2.02, "TASK": 1.36, "r²SCAN": 1.13}, {"member": "at a depth of 3.1 Å (O232, which was bonded to two Si)", "note": "With the passivant: In charge +1 the atoms ended in different forms in HSE06 and r²SCAN, so part of their difference is one of structure.", "HSE06": 2.62, "HISS": 2.99, "TASK": 1.96, "r²SCAN": 2.09}, {"member": "at a depth of 5.0 Å (O221, which was bonded to two Si)", "HSE06": 2.36, "HISS": 2.69, "TASK": 2.2, "r²SCAN": 1.87}], "agreement": {"margin": 0.05, "HISS against HSE06": {"on_each_member's_sign": {"agree": 4, "disagree": 0}, "on_each_pair's_order": {"agree": 6, "disagree": 0}, "mean_difference": 0.355, "mean_absolute_difference_as_percent_of_the_mean_size": 15.0, "mean_absolute_difference_in_changes_between_members_as_percent_of_their_mean_size": 11.7}, "TASK against HSE06": {"on_each_member's_sign": {"agree": 4, "disagree": 0}, "on_each_pair's_order": {"agree": 5, "disagree": 1}, "mean_difference": -0.35, "mean_absolute_difference_as_percent_of_the_mean_size": 14.8, "mean_absolute_difference_in_changes_between_members_as_percent_of_their_mean_size": 48.1}, "r²SCAN against HSE06": {"on_each_member's_sign": {"agree": 4, "disagree": 0}, "on_each_pair's_order": {"agree": 6, "disagree": 0}, "mean_difference": -0.512, "mean_absolute_difference_as_percent_of_the_mean_size": 21.6, "mean_absolute_difference_in_changes_between_members_as_percent_of_their_mean_size": 14.4}}}, {"quantity": "the level 0/−1 with the passivant, in eV over the valence edge of 4H-SiC", "methods_and_checks": ["Plane-wave PAW DFT, with waves that fade out about a cutoff of 510 eV and end at 561, the one k-point (¼, ¼, ¼) and 0.01 eV of Gaussian smearing. The meta-GGA r²SCAN and the screened hybrid HSE06 each relaxed all the atoms, at a fixed lattice. The learned potential PET-MAD proposed the forms. Each defect is in its lowest held charge, and a group such as OH is whole unless a note says otherwise. A layer's band edges are calculated apart, in the same functional on a k-mesh, and lined up by the potential at its inner atoms. They are the bulk material's, and lack a thin layer's confinement, though a monolayer's are those of the lone sheet. A crystal's have r²SCAN's shift from spin–orbit coupling, which nothing else has, and a glass's lie in the tails of its bands. Against 10 measured activation energies of H₂'s reaction with dangling bonds and of the H's loss, with zero-point terms, HSE06 was 0.35 eV off on average (16% of their size). That missed our marks, but beat predicting no change between like cases. The others' mean misses were: HISS 0.36 eV (17%), r²SCAN 0.39 eV (18%). At the Si and Ge of a channel, its barriers counted from H₂ in the gas were on average 0.33 eV too low (21%), and its energies to free an H atom 0.48 eV too high (18%). Some of the measured barriers count from H₂ dissolved in the oxide, which could move that first error by 0.1 eV (6%) either way. Those are all in Si, SiGe, SiC or SiO₂, and no other material's, passivant's or step's energy was checked. r²SCAN's anharmonic X–H stretches were on average 2.6% from 12 measured ones, some of them on free surfaces. That failed our check, as it did no better between like cases than predicting no change. Against 10 measured levels of dangling bonds at Si and SiC under SiO₂, HSE06 was 0.58 eV off on average (28% of the gap). That failed our check, as it did no better between like cases than predicting no change. On Si its +1/0 levels were on average 0.31 eV too low (28%), and its 0/−1 levels 0.13 eV too high (12%). On SiC those of a C adatom over a second-layer C, which may not be the measured centre, were 2.01 eV too high (62%). On the hollow site, which was tried afterwards, its +1/0 level was 0.43 eV too low (13%), and its 0/−1 level 0.92 eV too high (28%). Against 46 measured levels of main-group defects in bulk crystals, placed in the middle of such stacks' channels, HSE06 gave a value for 43, and was 0.13 eV off on average (7% of the gap). That missed our marks, but beat predicting no change between like cases. Against 24 measured levels of transition metals placed likewise, HSE06 was 0.18 eV off on average (13% of the gap). That passed our check. Against 9 measured levels in insulators, which are less surely assigned, HSE06 gave a value for 7, and was 0.54 eV off on average (8% of the insulator's calculated gap), mostly too low. That missed our marks, but beat predicting no change between like cases. Against 36 measured valence offsets at insulators, HSE06 was 0.73 eV off on average (36% of their size), mostly too low. That missed our marks, but beat predicting no change between like cases. HSE06's isotropic hyperfine couplings were a median of 22% from 9 measured ones. That missed our marks, but beat predicting no change between like cases. For SiO₂ on the polar faces of 4H-SiC, the HSE06 barrier for holes from 4H-SiC into amorphous SiO₂, at its (0001) face, is 0.64 eV (23%) under the median of 4 laboratories' measurements, which span 1.1 eV. For SiO₂ on the polar faces of 4H-SiC, the HSE06 barrier for electrons from the valence edge of 4H-SiC into amorphous SiO₂, at its (0001) face, is 0.72 eV (12%) under one laboratory's measurement."], "members": [{"member": "at a depth of 0.9 Å (O253, which was bonded to two Si)", "note": "In HSE06's charge −1 the passivant has left the defect's own atoms, and bonds to Si174.", "HSE06": 2.8, "HISS": 3.3, "TASK": 2.77, "r²SCAN": 2.31}, {"member": "at a depth of 2.6 Å (O278, which was bonded to two Si)", "note": "In HSE06's charge 0 the passivant has left the defect's own atoms, and bonds to Si175. In HSE06's charge −1 the passivant has left the defect's own atoms, and bonds to Si175. With the passivant: In r²SCAN charge 0 lies 1.06 eV lower, by its relaxation alone, once the defect has moved to a site nearby, which isn't counted here. With the passivant: In charge −1 the atoms ended in different forms in HSE06 and r²SCAN, so part of their difference is one of structure.", "HSE06": 2.52, "HISS": 3.03, "TASK": 2.18, "r²SCAN": 2.05}, {"member": "at a depth of 3.1 Å (O232, which was bonded to two Si)", "note": "With the passivant: In charge +1 the atoms ended in different forms in HSE06 and r²SCAN, so part of their difference is one of structure.", "HSE06": 2.98, "HISS": 3.54, "TASK": 2.94, "r²SCAN": 2.51}, {"member": "at a depth of 5.0 Å (O221, which was bonded to two Si)", "HSE06": 3.11, "HISS": 3.78, "TASK": 2.63, "r²SCAN": 2.68}], "agreement": {"margin": 0.05, "HISS against HSE06": {"on_each_member's_sign": {"agree": 4, "disagree": 0}, "on_each_pair's_order": {"agree": 6, "disagree": 0}, "mean_difference": 0.56, "mean_absolute_difference_as_percent_of_the_mean_size": 19.6, "mean_absolute_difference_in_changes_between_members_as_percent_of_their_mean_size": 28.7}, "TASK against HSE06": {"on_each_member's_sign": {"agree": 4, "disagree": 0}, "on_each_pair's_order": {"agree": 4, "disagree": 2}, "mean_difference": -0.222, "mean_absolute_difference_as_percent_of_the_mean_size": 7.8, "mean_absolute_difference_in_changes_between_members_as_percent_of_their_mean_size": 84.6}, "r²SCAN against HSE06": {"on_each_member's_sign": {"agree": 4, "disagree": 0}, "on_each_pair's_order": {"agree": 6, "disagree": 0}, "mean_difference": -0.465, "mean_absolute_difference_as_percent_of_the_mean_size": 16.3, "mean_absolute_difference_in_changes_between_members_as_percent_of_their_mean_size": 9.2}}}]}